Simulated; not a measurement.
{"formula": "HfSiO4", "space_group": "I4_1/amd", "property": "lattice thermal conductivity", "of": {"temperature_K": 300}, "method": {"name": "the phonons' Boltzmann equation with three-phonon, four-phonon and isotope scattering, and wave-like tunnelling between branches, on forces from r²SCAN", "program": "The DFT code, phono3py 4.13 and FourPhonon 1.3, with our own scripts for the force constants", "known_error": "In our test of r²SCAN near 300 K on 44 crystals that are bonded in three dimensions, it lay typically 13% above single crystals' measured values and 50% above polycrystals', and one in ten was off by a factor of 2."}, "notes": ["The crystal is taken as perfectly ordered, and any mixing of its elements on one kind of site, as in a solid solution, would usually lower the conductivity, and greatly if their masses differ widely.", "The conductivity is a mean over directions, for the perfect lattice as it is at 0 K, whether or not that survives to this temperature.", "The force constants were fitted to the forces in 76 randomly displaced supercells, with Born charges found by perturbation theory with r²SCAN.", "The strongest bonds set the cubic forces' share, which says little of a loosely held atom.", "The carriers' medians are weighted by the heat that each mode carries, and that of the free path needn't be the product of the other two. These medians follow whichever modes still carry the heat, so more scattering can raise them.", "Branches are counted from the lowest at each wavevector.", "The phonons' mesh has 686 wavevectors, and a listed mode's share of the heat is that of all its equivalent wavevectors together. The modes nearest Γ also stand for the longer waves that the mesh misses, so their shares, and those of the lowest frequencies, depend on the mesh.", "Tunnelling between branches is in the conductivity, and is left out of the shares of the heat and of the medians. Tunnelling isn't calculated again for any figure in grains, with one isotope or without four-phonon scattering.", "The grains' walls are taken to scatter every phonon.", "Wavevectors q are in the reciprocal axes of the conventional cell.", "The values leave out spin–orbit coupling.", "The remaining notes are on the crystal's structure and ground state.", "The gap in r²SCAN is typically 20 to 30% too narrow, by our tests."], "structure": {"origin_choice": 2, "cell": {"a": 6.582, "c": 5.971}, "sites": [["Hf", "4a", 0, 0.75, 0.125], ["Si", "4b", 0, 0.25, 0.375], ["O", "16h", 0, 0.0654, 0.1949]], "relaxed_in": "r²SCAN", "starting_structure": "a measured one from the Crystallography Open Database"}, "values": {"conductivity_W_per_m_K": 20, "conductivity_by_axis_W_per_m_K": {"a": 19, "b": 19, "c": 22}, "isotopically_pure_conductivity_W_per_m_K": 20, "conductivity_in_100_nm_grains_W_per_m_K": 11, "lattice_thermal_diffusivity_mm2_per_s": 7.9, "isochoric_heat_capacity_MJ_per_m3_K": 2.56, "heat_carriers": {"median_free_path_nm": 88, "median_speed_km_per_s": 3.6, "median_lifetime_ps": 23, "percent_of_heat_capacity_that_carries_half_the_heat": 1.1}, "frequency_below_which_heat_is_carried_cm-1": {"50%": 83, "90%": 229}, "percent_of_heat_by_frequency_cm-1": {"0 to 50": 18, "50 to 100": 47, "100 to 150": 16, "150 to 200": 6, "200 to 250": 5, "250 to 300": 2, "300 to 350": 1, "over 350": 5}, "percent_of_heat_by_branch": {"1": 35, "2": 23, "3": 22, "4": 1, "5": 3, "6": 2, "7 to 36": 14}, "modes_that_carry_the_most_heat": [{"branch": 1, "at": "q = (1/7, 0, 0)", "equivalent_wavevectors": 4, "frequency_cm-1": 20, "speed_km_per_s": 2.6, "lifetime_ps": 440, "percent_of_heat": 5.1}, {"branch": 3, "at": "q = (1/7, 0, 1/7)", "equivalent_wavevectors": 8, "frequency_cm-1": 83, "speed_km_per_s": 7.2, "lifetime_ps": 25, "percent_of_heat": 3.9}, {"branch": 1, "at": "q = (1/7, 0, 1/7)", "equivalent_wavevectors": 8, "frequency_cm-1": 38, "speed_km_per_s": 3.6, "lifetime_ps": 94, "percent_of_heat": 3.7}, {"branch": 3, "at": "q = (1/7, 0, 0)", "equivalent_wavevectors": 4, "frequency_cm-1": 57, "speed_km_per_s": 7.6, "lifetime_ps": 34, "percent_of_heat": 3.1}, {"branch": 3, "at": "q = (0, 0, 1/7)", "equivalent_wavevectors": 2, "frequency_cm-1": 67, "speed_km_per_s": 8.1, "lifetime_ps": 52, "percent_of_heat": 3.1}, {"branch": 3, "at": "q = (1/7, 1/7, 1/7)", "equivalent_wavevectors": 8, "frequency_cm-1": 92, "speed_km_per_s": 6.6, "lifetime_ps": 23, "percent_of_heat": 2.6}, {"branch": 2, "at": "q = (1/7, 0, 0)", "equivalent_wavevectors": 4, "frequency_cm-1": 29, "speed_km_per_s": 4.0, "lifetime_ps": 90, "percent_of_heat": 2.4}, {"branch": 3, "at": "q = (1/7, 1/7, 0)", "equivalent_wavevectors": 4, "frequency_cm-1": 66, "speed_km_per_s": 6.2, "lifetime_ps": 38, "percent_of_heat": 2.1}], "heat_capacity_weighted_anharmonic_linewidth_percent_of_frequency": 1.0, "cubic_forces_at_classical_thermal_displacements_percent_of_harmonic": 12, "four_phonon_percent_of_heat_carrying_phonons_scattering": 3, "tunnelling_percent_of_conductivity": 2}, "measured": ["Measured: thermal conductivity 13.3 W/(m K) (polycrystal, 97.6% dense, 303 K, laser flash and hot disk).", "Measured: thermal conductivity 11 W/(m K) (polycrystal, 295 K)."], "ground_state": {"method": "r²SCAN", "program": "dft", "energy_above_hull_meV_per_atom": 0, "magnetic_order": "none"}, "notes_on_the_results": {"notes": ["The conductivity would be 3% higher without four-phonon scattering, and 1% higher in the relaxation-time approximation.", "Our own correction for the longest sound waves, which phono3py's mesh samples poorly, gives 14% of the conductivity.", "A separate calculation of its harmonic spectrum, by frozen waves, found no imaginary mode at its own wavevectors."]}, "run_times": {"this_property": ["Drawing of randomly displaced supercells: 2 s on 4 vCPUs (AMD EPYC).", "r²SCAN single point, 32 runs: from 10 s (60 atoms, 2×2×2 k-mesh) to 25 s (60 atoms, 12 k-points) on 16 vCPUs, summing to 9.0 min.", "r²SCAN single point, 48 runs: from 19 s (36 atoms, 2×2×2 k-mesh) to 56 s (60 atoms, 6 k-points) on 4 vCPUs, summing to 28 min.", "r²SCAN DFPT permittivity and Born charges with their ground state (12 atoms, 4×4×4 k-mesh): 58 s on 4 vCPUs (AMD EPYC).", "phono3py and FourPhonon, phonon Boltzmann transport with three-phonon scattering and randomly sampled four-phonon processes, after a fit of force constants to given forces (12 atoms, 686 three-phonon q-points): 5.5 min on 16 vCPUs (AMD EPYC).", "Together these used 5.8 vCPU-hours."]}}